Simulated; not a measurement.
{"film": "amorphous InGaZnO₄", "defect": "an oxygen vacancy", "method": "Plane-wave PAW DFT in VASP 6.6.1, with the potentials In_d, Ga_d_GW, Zn, O and H, at 450 eV, in a periodic amorphous cell of about 72 metal atoms, made self-consistent at the one k-point (¼, ¼, ¼). Each run begins with a rough one in PBEsol, which in a charged cell gives a BRMIX warning, as it starts from neutral atoms. Every run is a single point at a structure that r²SCAN relaxed in our DFT code, in a cell that a learned potential had quenched. A defect's structure is a minimum from a search about one site. It needn't be the lowest there, nor its charge the stable one. The cell has one defect for about 100 O, and a uniform background cancels any charge. Its O are matched to the perfect film's by the least movement, which also names any vacant site, and a distance from the defect is from the nearest of that site and its H. r²SCAN and LAK are meta-GGAs, and HSE06 is a screened hybrid. A quadrupole coupling, as NMR sees it, is C_Q = eQV_zz/h, where V_zz is the largest principal value in size of the electric field gradient at the nucleus, with the atoms at rest and no spin. η is that tensor's asymmetry, from 0 to 1, and near 1 the sign of C_Q means little. Q is 2.85783 for ²H, −25.58 for ¹⁷O, 772 for ¹¹⁵In, 107 for ⁷¹Ga and 122 for ⁶⁷Zn, in mb (Pyykkö, Mol. Phys. 116, 1328, 2018), the last good to 8%. The cores are frozen, so their polarisation is left out. The atoms described are any H, any hydroxyl's O, the nearest metal to any H on metal and, where electrons are trapped, the nearby metal or pair of metals whose spheres gain most s electrons in r²SCAN. Beside an H, those must also match the metals that hold the electrons in our DFT code. If that leaves no O or no metal, the most changed one is added, which is that within 4 Å whose 1s level the defect moves most, up or down. In, Ga and Zn count as bonded to O within 2.65, 2.35 and 2.5 Å, and to H within 2.45, 2.2 and 2.25, and H to O within 1.3.", "film's_making": "The film is modelled by 8 cubic, periodic and stoichiometric cells of 168 atoms, with no surface and no hydrogen of their own. A learned potential cooled each from a melt, at 10 K/ps from 1,900 to 700 K, at no pressure. r²SCAN relaxed the cells to zero pressure, though a cube keeps a shear stress of about 1 GPa, and aged them: it put a vacancy (neutral, and +2) or a proton at each O, or a hydride beside each metal atom, relaxed, undid that and relaxed again, and kept any form that was over 0.04 eV lower with no O–O or metal–metal bond. A wider search can still find lower ones. A sputtered or ALD film isn't made so, and its structure may differ.", "known_errors": "Against PySCF's r²SCAN with all electrons in 11 small molecules, the gradients at In, Ga and Zn were on average 10 to 12% too small with the usual potentials, and 2 to 4% with semicore ones, which free the next s and p shells. With either they were about 4% too small at O, and 3% too large at H. In four cells of amorphous InGaZnO₄, semicore potentials raised In's by 10%, Ga's by 9% and Zn's by 4%. No value here is corrected for that. In five defects' cells with the usual potentials, a cutoff of 600 eV or four k-points moved an element's in r²SCAN by under 1% on average. No larger cell was tried, and no second code has repeated a film.", "lab_check": "Against seven measured couplings of Zn, Ga and O in crystalline oxides and hydroxides, r²SCAN's median miss was 20%, which misses our bar of 15%, LAK's 20% and HSE06's 18%. r²SCAN's were 20 to 26% too small at three Ga, 43% at the one Zn, and up to 17% too large at three O. With semicore potentials, which we tried afterwards, its median miss was 18%. We found none at In or H, or in a film.", "series": "Quadrupole couplings: oxygen vacancies in amorphous InGaZnO₄", "cell": {"name": "cell 4, site 130", "atoms_with_no_defect": "In24 Ga24 Zn24 O96", "side_Å": 12.96, "film's_density_g/cm³": 5.84}, "charge": "0", "metals_about_the_vacant_site_in_the_perfect_film": "Ga2Zn", "atoms_within_4_Å_of_the_defect_or_described_below,_by_their_numbers_in_this_cell,_xyz_in_Å": "the vacant site: 0.00 0.00 0.00; Ga 29: -0.57 -0.60 -1.03; Zn 70: 1.74 0.49 -0.68; O 154: -2.02 -0.08 0.05; O 159: -0.46 -2.36 -0.31; Ga 25: -1.66 0.39 1.81; O 118: 2.31 -0.14 1.39; O 96: -0.26 1.56 2.31; O 83: -1.39 2.77 -0.16; Ga 47: 1.35 0.64 2.76; O 120: -1.15 -0.52 -2.93; O 143: 2.77 -1.33 -1.26; Zn 57: -1.62 -2.75 1.12; O 133: -1.83 -1.32 2.55; In 19: 1.45 -2.99 -0.85; O 107: 1.74 1.04 -2.77; Zn 59: -0.02 0.94 -3.41; In 21: -3.22 1.71 -0.27; O 165: 3.07 1.99 -0.25; Zn 66: -0.67 3.41 1.43; Ga 38: 2.99 -1.83 1.78; O 91: -3.13 1.48 1.97", "about_this_form": ["In r²SCAN this form's highest filled level lies 0.3 to 0.7 eV under the conduction edge. "], "nuclei": [{"nucleus": "¹⁷O of atom 96", "is": "the most changed O within 4 Å", "neighbours_(and_how_many_O_each_metal_has)": "Ga at 1.89 Å (4 O), Ga at 1.91 Å (4 O), Zn at 2.08 Å (4 O), Zn at 2.14 Å (4 O)", "from_the_defect_Å": 2.8, "in_the_perfect_film": "Ga at 1.88 Å (4 O), Ga at 1.97 Å (5 O), Zn at 2.05 Å (4 O), Zn at 2.07 Å (4 O)", "moved_from_there_Å": 0.14, "in_the_perfect_film_in_r²SCAN": {"C_Q_MHz": 4.09, "η": 0.31}, "C_Q_MHz": {"r²SCAN": 4.13, "LAK": 3.9, "HSE06": 4.27}, "η": {"r²SCAN": 0.41, "LAK": 0.45, "HSE06": 0.38}}, {"nucleus": "⁷¹Ga of atom 29", "is": "a metal with a share of the trapped electrons", "neighbours": "O at 1.89, 1.90 and 1.99 Å; nearest metal Zn at 2.58 Å", "from_the_defect_Å": 1.32, "in_the_perfect_film": "O at 1.86, 1.87, 1.87 and 1.93 Å; nearest metal Ga at 2.91 Å", "moved_from_there_Å": 0.74, "s_electrons_gained_in_r²SCAN": 0.13, "in_the_perfect_film_in_r²SCAN": {"C_Q_MHz": 14.6, "η": 0.67}, "C_Q_MHz": {"r²SCAN": -14.7, "LAK": -15.9, "HSE06": -16.4}, "η": {"r²SCAN": 0.41, "LAK": 0.36, "HSE06": 0.36}}, {"nucleus": "⁶⁷Zn of atom 70", "is": "a metal with a share of the trapped electrons", "neighbours": "O at 2.05, 2.16, 2.17 and 2.24 Å; nearest metal Ga at 2.58 Å", "from_the_defect_Å": 1.93, "in_the_perfect_film": "O at 1.95, 2.02, 2.13, 2.16 and 2.18 Å; nearest metal In at 3.16 Å", "moved_from_there_Å": 0.21, "s_electrons_gained_in_r²SCAN": 0.08, "in_the_perfect_film_in_r²SCAN": {"C_Q_MHz": -16.2, "η": 0.64}, "C_Q_MHz": {"r²SCAN": -13.9, "LAK": -14.9, "HSE06": -15.6}, "η": {"r²SCAN": 0.79, "LAK": 0.74, "HSE06": 0.69}}], "other_atoms_within_4_Å": {"columns": "the atom (and its neighbours), its distance from the defect in Å, C_Q in MHz in the perfect film in r²SCAN, the same here in r²SCAN, LAK and HSE06, and η here in r²SCAN", "rows": ["O 154 (InGa2, was InGa3) 2.02 2.05 3.09 2.95 3.20 0.64", "O 159 (InGaZn) 2.42 4.38 4.75 4.38 5.01 0.35", "Ga 25 (4 O, was 5 O) 2.48 16.6 11.1 11.1 11.5 0.81", "O 118 (InGa2Zn) 2.70 3.16 2.75 2.62 2.89 0.87", "O 83 (InGaZn) 3.10 4.00 4.25 3.95 4.46 0.45", "Ga 47 (4 O) 3.14 16.3 17.5 17.5 18.2 0.93", "O 120 (In2GaZn) 3.19 -2.89 2.09 1.95 2.13 0.74", "O 143 (In2GaZn) 3.32 2.30 2.46 2.27 2.61 0.67", "Zn 57 (4 O) 3.39 16.7 -17.3 -17.6 -18.2 0.81", "O 133 (Ga2Zn2) 3.41 2.80 3.16 3.14 3.21 0.38", "In 19 (5 O) 3.43 107 155 152 163 0.45", "O 107 (InZn3) 3.44 -2.34 -2.74 -2.67 -2.92 0.52", "Zn 59 (3 O) 3.54 53.4 52.3 53.2 52.8 0.23", "In 21 (6 O) 3.65 230 238 236 250 0.61", "O 165 (InGaZn) 3.66 5.10 5.21 4.75 5.52 0.67", "Zn 66 (4 O) 3.76 23.9 23.6 24.2 24.1 0.98", "Ga 38 (4 O) 3.93 -11.7 -11.1 -11.1 -11.8 0.20", "O 91 (In2Ga) 3.98 4.40 3.91 3.65 4.12 0.04"]}, "run_times": ["r²SCAN ground state, with core levels and field gradients, in VASP, 2 runs (167 to 168 atoms): 669 to 1,881 s each on 16 vCPUs (AMD EPYC, Intel Xeon).", "LAK ground state, with core levels and field gradients, in VASP (167 atoms): 899 s on 16 vCPUs (AMD EPYC).", "HSE06 ground state, with core levels and field gradients, in VASP (167 atoms): 3,970 s on 16 vCPUs (AMD EPYC)."]}